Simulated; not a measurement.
{"material": "amorphous Ge₂₄Ga₁₂Te₆₄", "family": "selector and phase-change alloys", "design": {"base": "Te", "second": "Ga", "second_percent": 12, "third": "Ge", "third_percent": 24, "fourth": null, "fourth_percent": 0}, "nominal_atomic_percent": {"Ga": 12.0, "Ge": 24.0, "Te": 64.0}, "method": "One cell of this glass, which learned potentials quenched from the melt and DFT then relaxed. One cell's values scatter about the glass's. The melts were cooled under a load, which was chosen to bring six trial glasses near their measured densities. So fast a quench leaves more disorder than a real glass has, and the composition may really crystallise or unmix. VASP then calculated the cells in r²SCAN+rVV10 at one k-point, without spin. A cell counts as relaxed if no force is over 0.15 eV/Å. A learned potential proposes how the ions follow a strain or a field, and directions in which it slides are pinned. That can leave one cell's modulus a fifth too high. The moduli are Voigt's averages, an upper bound. Neighbours are counted within 0.4 Å of the sum of their covalent radii but not across four-membered rings, and their means are over the atoms. The mean bond length averages each kind of bond's median. The formation energy is from the elements' crystals and molecules, whose runs had their own cutoff and k-meshes, with no correction. The electrons' responses are plain r²SCAN's. The spectrum is of independent electrons on a finer mesh, with the empty bands raised by HSE06's shift. Tauc's line is fitted where α is 100,000 to 400,000 per cm. The index is at 1550 nm, from that spectrum alone. The index leaves out the defects' absorption, below the Tauc gap or under 0.25 eV in r²SCAN. A nearly gapless cell's index can be a fifth from the others'.", "check_against_measurements": {"summary": "Against measurements on chalcogenide films and glasses, this method's mean error, and its root-mean-square error in a change, were: density 3% low and 4% (32 cases, and 1 with no value); Young's modulus 14% low and 20% (32 cases); index 7% high and 11% (18 cases); dielectric constant κ 4% high and 24% (8 cases, and 2 with no value); Tauc gap 22% low and 29% (27 cases). Over amorphous materials of all sorts, they were 1% high and 2% for 50 bond lengths, and 1% high and 13% for 53 coordination numbers. Between like materials the Tauc gap did no better than predicting no change. There were too few cases to judge dielectric constant κ. No formation energy or thermal conductivity was compared.", "properties": {"density": {"bar": "met", "least_change_taken_as_resolved": "10%"}, "Young's modulus": {"bar": "missed, with an error in a change of 20%, against a bar of 13% and 44% for predicting no change", "least_change_taken_as_resolved": "22%"}, "refractive index": {"bar": "missed, with an error in a change of 11%, against a bar of 3.5% and 22% for predicting no change", "least_change_taken_as_resolved": "13%"}, "mean bond length": {"bar": "missed, with an error in a change of 2.7% among films, against a bar of 2% and 22% for predicting no change", "least_change_taken_as_resolved": "4%"}, "mean coordination number": {"bar": "missed, with an error in a change of 13% (15% among films), against a bar of 10% and 69% for predicting no change", "least_change_taken_as_resolved": "17%"}}, "failed": {"Tauc gap, between like materials": "an error in a change of 29%, against a bar of 9% and 24% for predicting no change"}}, "atoms_in_the_cell": {"Ga": 12, "Ge": 24, "Te": 64}, "density_g_per_cm3": 5.337, "youngs_modulus_gpa": 22.693, "mean_coordination": 2.9, "mean_bond_length_angstrom": 2.666, "formation_energy_ev_per_atom": -0.043, "bulk_modulus_gpa": 18.257, "shear_modulus_gpa": 8.776, "failures": [], "structure_from_the_learned_potential": {"cubic_cell_side_angstrom": 14.896, "positions_angstrom": {"Ga": [[6.432, 6.564, 6.372], [4.673, 9.104, 3.421], [14.366, 12.646, 10.812], [10.201, 6.17, 11.612], [0.63, 10.16, 7.562], [0.284, 9.252, 12.804], [11.955, 1.999, 4.287], [12.676, 11.684, 7.157], [0.05, 2.096, 9.719], [10.624, 0.237, 1.104], [7.796, 2.455, 4.024], [7.36, 12.395, 10.723]], "Ge": [[12.332, 6.681, 1.139], [2.037, 7.137, 4.844], [3.44, 0.015, 14.609], [1.35, 6.171, 8.342], [0.004, 3.692, 6.112], [12.627, 3.08, 12.656], [4.145, 2.417, 9.491], [7.393, 9.692, 8.699], [12.934, 0.653, 13.028], [13.629, 7.88, 5.341], [7.795, 2.739, 7.636], [7.656, 7.42, 9.631], [5.262, 0.326, 3.477], [5.927, 5.118, 12.567], [5.556, 14.192, 8.176], [11.671, 12.548, 3.6], [2.796, 9.21, 14.754], [11.93, 8.998, 2.159], [1.515, 2.89, 0.19], [5.494, 11.726, 1.229], [6.021, 3.18, 11.007], [1.646, 13.63, 7.787], [10.846, 11.614, 13.477], [4.192, 5.505, 0.408]], "Te": [[8.401, 3.483, 10.056], [8.301, 4.572, 5.772], [0.297, 0.246, 11.693], [2.598, 8.511, 7.134], [12.149, 5.809, 3.775], [12.029, 7.68, 12.905], [2.038, 3.823, 10.14], [13.944, 11.555, 13.143], [6.44, 10.329, 14.072], [6.485, 10.95, 3.497], [3.812, 12.77, 6.364], [10.044, 2.519, 2.509], [5.547, 6.121, 8.782], [9.778, 9.797, 0.884], [7.948, 12.518, 13.289], [14.264, 4.258, 14.353], [14.22, 3.306, 3.601], [13.619, 5.786, 7.23], [9.607, 0.798, 7.248], [14.231, 7.451, 11.211], [0.073, 12.1, 5.889], [13.201, 14.613, 3.984], [3.249, 12.746, 13.212], [7.594, 8.94, 6.23], [3.431, 2.295, 13.356], [6.24, 1.065, 12.483], [1.589, 11.559, 9.648], [11.467, 2.763, 6.736], [0.51, 8.211, 0.359], [9.327, 11.391, 9.208], [4.779, 6.629, 4.305], [1.611, 0.568, 1.49], [2.791, 11.598, 1.076], [10.487, 11.804, 5.76], [7.377, 14.894, 4.992], [13.135, 9.218, 7.984], [10.991, 8.305, 4.594], [2.322, 10.05, 3.635], [10.199, 4.02, 13.129], [7.631, 7.201, 12.245], [4.945, 8.042, 0.874], [9.428, 0.769, 13.795], [3.565, 14.812, 9.965], [12.835, 3.578, 10.141], [0.199, 1.281, 7.226], [2.853, 9.641, 12.223], [2.904, 14.421, 4.237], [3.435, 5.874, 12.85], [6.528, 4.333, 0.097], [5.274, 1.941, 7.126], [10.566, 9.796, 11.461], [10.937, 14.315, 11.828], [7.611, 0.049, 10.215], [10.09, 6.705, 9.021], [5.369, 11.056, 9.645], [5.417, 2.881, 3.06], [5.86, 14.381, 0.997], [9.614, 12.959, 2.071], [12.547, 13.428, 9.13], [2.417, 4.693, 6.282], [2.293, 4.681, 1.963], [13.168, 0.125, 0.694], [9.667, 7.007, 0.53], [13.493, 11.018, 2.506]]}}, "structure_relaxed_by_dft": {"cubic_cell_side_angstrom": 14.953, "positions_angstrom": {"Ga": [[6.495, 6.59, 6.417], [4.684, 9.071, 3.388], [14.464, 12.766, 10.766], [10.28, 6.394, 11.857], [0.744, 10.209, 7.647], [0.141, 9.249, 12.913], [11.97, 1.946, 4.176], [12.789, 11.71, 7.183], [0.11, 2.033, 9.636], [10.625, 0.156, 1.034], [7.849, 2.465, 4.013], [7.245, 12.498, 10.773]], "Ge": [[12.077, 6.651, 1.144], [2.119, 7.152, 4.918], [3.429, 14.892, 14.722], [1.209, 6.144, 8.369], [14.892, 3.678, 6.033], [12.767, 3.08, 12.554], [4.213, 2.462, 9.604], [7.416, 9.764, 8.736], [13.015, 0.65, 13.018], [13.826, 8.148, 5.621], [7.848, 2.811, 7.637], [7.783, 7.541, 9.76], [5.345, 0.267, 3.467], [6.115, 5.111, 12.722], [5.568, 14.367, 8.147], [11.745, 12.508, 3.522], [2.71, 9.19, 14.791], [11.808, 8.934, 2.266], [1.538, 2.862, 0.198], [5.482, 11.804, 1.31], [6.177, 3.32, 10.998], [1.632, 13.646, 7.673], [10.964, 11.914, 13.326], [4.246, 5.495, 0.467]], "Te": [[8.581, 3.539, 10.031], [8.39, 4.595, 5.73], [0.352, 0.262, 11.676], [2.651, 8.475, 7.278], [12.451, 5.783, 3.734], [11.76, 8.215, 13.163], [2.032, 3.817, 10.163], [13.984, 11.669, 13.099], [6.483, 10.45, 14.224], [6.401, 11.005, 3.614], [3.857, 12.756, 6.362], [10.045, 2.489, 2.414], [5.658, 6.232, 8.864], [9.584, 9.715, 1.131], [7.926, 12.654, 13.31], [14.483, 4.277, 14.2], [14.257, 3.194, 3.49], [13.562, 5.827, 7.097], [9.622, 0.821, 7.254], [13.887, 7.335, 11.61], [0.121, 12.042, 5.862], [13.227, 14.611, 3.946], [3.194, 12.779, 13.315], [7.648, 8.951, 6.269], [3.428, 2.159, 13.431], [6.346, 1.206, 12.532], [1.684, 11.738, 9.652], [11.528, 2.698, 6.646], [0.41, 8.23, 0.425], [9.17, 11.671, 9.082], [4.849, 6.616, 4.34], [1.623, 0.553, 1.56], [2.757, 11.587, 1.095], [10.643, 11.688, 5.702], [7.448, 0.019, 5.035], [13.306, 9.296, 8.202], [11.225, 8.187, 4.834], [2.297, 9.967, 3.558], [10.42, 4.138, 13.131], [7.716, 7.276, 12.408], [4.952, 8.085, 0.811], [9.468, 0.725, 13.752], [3.617, 14.908, 9.979], [12.927, 3.484, 10.007], [0.396, 1.267, 7.145], [2.675, 9.559, 12.229], [2.975, 14.382, 4.218], [3.626, 5.801, 12.918], [6.507, 4.138, 0.183], [5.284, 2.065, 7.179], [10.568, 10.114, 11.324], [11.01, 14.347, 11.745], [7.544, 0.091, 10.226], [10.256, 6.88, 9.256], [5.342, 10.996, 9.742], [5.414, 2.849, 3.114], [5.911, 14.429, 0.959], [9.624, 12.97, 2.099], [12.686, 13.58, 9.045], [2.359, 4.704, 6.329], [2.255, 4.723, 1.94], [13.198, 0.101, 0.668], [9.298, 6.901, 1.116], [13.474, 10.94, 2.36]]}}, "run_times": ["melt and quench on a learned NEP in LAMMPS, and an anneal on PET-MAD-S 1.6, 6 runs (100 atoms): 1,118 to 1,281 s each on 4 vCPUs (AMD EPYC).", "r²SCAN+rVV10 relaxation in VASP, 6 runs (100 atoms): 511 to 1,181 s each on 16 vCPUs (AMD EPYC, Intel Xeon).", "r²SCAN response to a field in VASP, 3 runs (100 atoms): 2,483 to 3,277 s each on 16 vCPUs (AMD EPYC, Intel Xeon).", "r²SCAN+rVV10 force constants in VASP, 3 runs (100 atoms): 496 to 831 s each on 16 vCPUs (AMD EPYC, Intel Xeon).", "r²SCAN+rVV10 elastic constants in VASP, 6 runs (100 atoms): 1,024 to 1,673 s each on 16 vCPUs (AMD EPYC, Intel Xeon).", "HSE06 levels in VASP, 4 runs (100 atoms): 226 to 297 s each on 16 vCPUs (AMD EPYC, Intel Xeon).", "r²SCAN optical spectrum in VASP, 4 runs (100 atoms): 511 to 814 s each on 16 vCPUs (AMD EPYC, Intel Xeon).", "r²SCAN response to a field in VASP, with no result: 88 s on 16 vCPUs (AMD EPYC)."]}